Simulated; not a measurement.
{"formula": "Pb2CrF7", "space_group": "P2_1/c", "property": "effective masses", "method": {"name": "r²SCAN+U without spin–orbit coupling or phonons, as the bare bands' conductivity masses, averaged over each edge's carriers at 300 K", "program": "The DFT code and BoltzTraP2 26.3.1"}, "notes": ["A carrier's mass is the harmonic mean over directions.", "The distance to the next band is the least at one k-point, among the states within 0.1 eV of the edge.", "A density-of-states mass is that of one band with both spins which would hold as many carriers.", "Spin–orbit coupling on its heavy atoms can change the masses markedly.", "The moments are held in their order, which a real crystal may have lost at 300 K. Another order, even of nearly the same energy, can halve or double a heavy mass.", "These masses can depend strongly on the U, and with the same U two codes differed by a quarter in one of our tests. Real carriers in such a crystal may hop as small polarons, which are left out.", "Coordinates of k are in the reciprocal axes of the conventional cell.", "The remaining notes are on the crystal's structure and ground state.", "In our tests on five chlorides and bromides, the gap in r²SCAN with a U was up to 1.5 eV too narrow. We have tested no fluoride, whose gap may be several eV too narrow.", "With spin–orbit coupling a gap in r²SCAN+U is usually too narrow, so it needn't be nearer the real one than the gap without.", "r²SCAN+U can choose the wrong magnetic order, or give one to a crystal that really has none."], "caution": "Some of these results are doubtful; see the notes after them.", "values": {"electron_mass_mₑ": 3.6, "electron_masses_by_direction_mₑ": {"along b": 2.3, "at 8° from a": 3.6, "at 8° from the normal to the ab plane": 8.4}, "electron_density_of_states_mass_mₑ": 3.7, "effective_density_of_conduction_states_at_300_K_per_cm3": 1.8e+20, "conduction_bottom_at": "zone-boundary point k = (0.5, 0, 0)", "distance_to_the_next_conduction_band_of_its_spin_eV": 0.0, "distance_to_the_conduction_bottom_of_the_other_spin_eV": 0.71, "hole_mass_mₑ": 6.4, "hole_masses_by_direction_mₑ": {"at 12° from [10−1]": 4.0, "at 18° from [101]": 7.5, "along b": 11}, "hole_density_of_states_mass_mₑ": 3.1, "effective_density_of_valence_states_at_300_K_per_cm3": 1.4e+20, "valence_top_at": "zone-boundary point k = (0.5, 0, 0)", "distance_to_the_next_valence_band_of_its_spin_eV": 0.0, "distance_to_the_valence_top_of_the_other_spin_eV": 1.02}, "structure": {"cell": {"a": 5.47, "b": 11.262, "c": 9.47, "beta": 91.2}, "sites": [["Pb", "4e", 0.2181, 0.1896, 0.0558], ["Pb", "4e", 0.241, 0.5606, 0.1376], ["Cr", "4e", 0.3008, 0.6329, 0.7055], ["F", "4e", 0.04, 0.7403, 0.7566], ["F", "4e", 0.0862, 0.0022, 0.1964], ["F", "4e", 0.1178, 0.1125, 0.505], ["F", "4e", 0.2103, 0.674, 0.5161], ["F", "4e", 0.4029, 0.5952, 0.8948], ["F", "4e", 0.4421, 0.0352, 0.8565], ["F", "4e", 0.471, 0.2368, 0.288]], "relaxed_in": "r²SCAN+U (U = 1 eV on Cr)", "starting_structure": "a measured one from the Crystallography Open Database"}, "ground_state": {"method": "r²SCAN+U", "program": "dft", "energy_above_hull_meV_per_atom": 0, "magnetic_order": "ferromagnetic", "kind_of_order_is_decided_in_this_method": false}, "notes_on_the_results": {"notes": ["The remaining notes are on the crystal's structure and ground state.", "The magnetic order is undecided, since the lowest states are too close to rank with confidence.", "The gap depends on the order: in r²SCAN+U and on the same k-points, another state, with opposed spins and no net moment, has a gap that is 0.18 eV wider.", "The ground state's band edges weren't searched for again with spin–orbit coupling, so its gap with that may be too wide."], "on_the_method": {"known_error": "We have no test on magnets or on bands as narrow as its electrons' and holes', whose masses depend strongly on the functional and the U, and whose real carriers often hop as small polarons."}}, "run_times": {"this_property": ["r²SCAN+U single point with band energies, 7 runs (40 atoms, 64 k-points, spin-polarised): from 68 s (bands at 36 k-points) to 3.1 min (bands at 160 k-points) on 16 vCPUs (AMD EPYC), summing to 17 min.", "BoltzTraP2, band interpolation and Boltzmann transport (40 atoms, 20 bands, 372 irreducible k-points): 5 s on 4 vCPUs (AMD EPYC).", "Together these used 4.6 vCPU-hours."]}}